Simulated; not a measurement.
{"step": "MoOI3* → MoOI2* + I*", "face": "tetragonal MoSi₂(112)", "about": "Part of a network of reactions for the thermal atomic layer deposition of MoSi2 on itself. The slab was cut from the crystal at rev-vdW-DF2's lattice (a = 3.215, c = 7.867 Å), and is 8.3 Å thick, with its lowest 57% of atoms held and Si outermost. In rev-vdW-DF2 it had the lowest surface energy of 19 endings of 9 low-index faces that aren't polar, each in its smallest cell, at chemical potentials midway between those of the film's equilibria with its two neighbouring solids. In rev-vdW-DF2's tests of this slab with Cl, CO and an adatom, a finer k-mesh than the energies' moved an energy of adsorption by up to 0.02 eV (1.8%), a wider cell (where the site was the same) by 0.03 eV (2.3%), and more held layers by 0.09 eV (7.4%), where the percentages are of those energies' mean size. Its outer atoms shift off their symmetric places, in patterns that lie within 0.02 eV a cell of one another. The film is taken to be this form of the crystal, though it may grow in another, or be amorphous.", "method": "Plane-wave PAW DFT in our DFT code. rev-vdW-DF2 made the structures and vibrations, from starts that learned potentials proposed, and r²SCAN+rVV10, optB88-vdW and RPBE are single points on those structures. optB88-vdW is close kin to rev-vdW-DF2, so their agreement shows little, and RPBE has no dispersion, so it binds large fragments too weakly. A star marks what is adsorbed. Each fragment is alone in its cell on a clean face, where a film that grows is crowded and rough. Energies are electronic, with no zero-point energy unless they say so. The slab is Mo24Si60, with its lowest 48 atoms held, in a cell of 1.24 nm² by 25 Å, with a dipole correction. Its k-mesh is 2×2 shifted for structures and 3×3 for energies, which are extrapolated from a Gaussian smearing of 0.2 eV. Each energy had a search for lower electronic states. rev-vdW-DF2's also tested for a magnet, and the other methods have spin only where it found one. Wavenumbers are with the slab held still, so by the reduced mass the stretch of a bond to one of its atoms is too low, by up to about half where that atom is much the lighter. Reactants and products are each at their lowest found, and apart, from runs that aren't among those timed here. Atoms count as bonded within 1.22 times the sum of their covalent radii plus 0.1 Å, and hollows of different stacking aren't told apart.", "search": "The learned potential PET-MAD began 18 scans and 40 guesses with the bonds half made, and refined the lowest, which it also tried at 24 other places. Another learned potential climbed from 32 copies of the lowest tops. DFT tried 3 of the lowest paths, and a lower one may exist. Moves between sites and conformers are taken to be faster than the step. One calculator jumped between all these structures, which is the likely cause of any warning on its trajectory's energy.", "known_errors": ["Against 15 barriers of small molecules on Ru, Rh, Ir and NiAl, derived from measurements (three are those of functionals that match molecular beams, one of them RPBE), the mean absolute error was 0.41 eV (46% of the mean size) in rev-vdW-DF2, 0.50 (55%) in r²SCAN+rVV10, 0.35 (39%) in optB88-vdW and 0.16 (18%) in RPBE. On average rev-vdW-DF2 put the 7 from the gas 0.56 eV (77%) too low, the 5 splittings on the surface 0.29 eV (31%) too low and the 3 recombinations 0.28 eV (22%) too high. In rev-vdW-DF2, 29 differences between them of over 0.2 eV (0.87 on average) were 58% off, and 86% had the right sign. So rev-vdW-DF2 missed our pass mark (0.2 eV and 25%, with differences under 50% off and 85% right in sign). RPBE met it. Trends between faces are barely tested. No measured case had a halogen, a precursor or a large ligand, or was on Mo or a silicide.", "In all 26 whole reactions that were checked against tabulated enthalpies (of metal halides, carbonyls and RuO₄), all four methods put the way from the gaseous precursor to the film too far uphill, by a mean 1.6 to 1.9 eV a molecule (47% to 57% of the mean size). Their spread doesn't show this error, and how it's shared among the steps is unknown.", "A random 162 steps were searched again on PET-MAD alone, about three times as hard and from another seed. In rev-vdW-DF2 its top was over 0.1 eV lower (about 14% of a typical barrier) in 24, and that much higher in 11. Only 10 of the lower ones were converged saddles that lead to the products, and those were at most 0.5 eV lower.", "As a test of the program alone, VASP made r²SCAN+rVV10 single points on the same structures for 1099 steps of smaller fragments without spin. Its barriers differed from our DFT code's by a mean 0.004 eV (0.6% of their mean size), and by at most 0.03."], "outcome": "The top is a saddle that was converged on DFT's forces, with a negative curvature along its mode. DFT relaxations from its two sides gave the structures before and after it. Those could stop at 0.05 eV/Å, so either may be a shelf and no true minimum.", "top_above_the_reactants_eV": {"rev-vdW-DF2": 0.32, "r²SCAN+rVV10": 0.44, "optB88-vdW": 0.31, "RPBE": 0.24, "range": "0.20 eV, 61% of their mean size (0.13 eV without RPBE)"}, "reaction_energy_eV": {"rev-vdW-DF2": -0.46, "r²SCAN+rVV10": -0.53, "optB88-vdW": -0.46, "RPBE": -0.67, "range": "0.21 eV, 40% of their mean size (0.07 eV without RPBE)", "signs": "agree"}, "rates": {"about": "By transition-state theory, at kT/h over the highest in free energy of the top and the two sides, with no tunnelling, diffusion or count of equivalent paths. Where two fragments meet, a constant is per site, and is to be multiplied by both coverages. The adsorbate's atoms vibrate harmonically on a rigid slab, with imaginary modes and those under 50 cm⁻¹ raised to that, which understates the entropy of what is loosely bound.", "°C": [200, 300, 400], "forward": {"rev-vdW-DF2_zero_point_change_to_the_top_eV": 0.0, "rev-vdW-DF2_prefactor_over_the_top_at_300_°C_per_s": "1.5e+12", "log10_rate_constant_per_s": {"rev-vdW-DF2": [8.8, 9.4, 9.8], "r²SCAN+rVV10": [7.5, 8.3, 8.9], "optB88-vdW": [8.8, 9.4, 9.8], "RPBE": [9.6, 10.1, 10.4], "range": [2.1, 1.8, 1.5], "range_without_RPBE": [1.3, 1.1, 0.9]}}, "backward": {"rev-vdW-DF2_zero_point_change_to_the_top_eV": -0.01, "rev-vdW-DF2_prefactor_over_the_top_at_300_°C_per_s": "1.3e+12", "log10_rate_constant_per_s": {"rev-vdW-DF2": [3.9, 5.4, 6.4], "r²SCAN+rVV10": [1.9, 3.7, 5.0], "optB88-vdW": [4.0, 5.4, 6.4], "RPBE": [2.6, 4.2, 5.4], "range": [2.1, 1.7, 1.4], "range_without_RPBE": [2.1, 1.7, 1.4]}}}, "in_rev-vdW-DF2": {"apart": {"MoOI3*": "Mo to 2 Mo and 5 Si; I to 1 Si (×2); I to 2 Si; O to 1 Mo and 2 Si", "MoOI2*": "Mo to 2 Mo and 4 Si; I to 1 Si (×2); O to 1 Mo and 1 Si", "I*": "I to 1 Si"}, "along_the_path": {"before": {"eV_against_the_top_on_the_structures_mesh": -0.28, "parting_Mo1–I2_Å": 2.96, "bonded": "Mo to 2 Mo and 5 Si; I to 1 Si (×2); I to 2 Si; O to 1 Mo and 2 Si"}, "top": {"eV_against_the_top_on_the_structures_mesh": 0.0, "parting_Mo1–I2_Å": 3.92, "bonded": "Mo to 2 Mo and 5 Si; I to 1 Si (×2); I to 2 Si; O to 2 Si"}, "after": {"eV_against_the_top_on_the_structures_mesh": -0.01, "parting_Mo1–I2_Å": 4.17, "bonded": "Mo to 2 Mo and 5 Si; I to 1 Si (×3); O to 2 Si"}}, "at_the_top": {"bonds_to_the_slab_Å": {"Mo1–Si(s)": [2.48, 2.49, 2.56, 2.83, 2.94], "Mo1–Mo(s)": [3.06, 3.3], "I2–Si(s)": [2.55], "I3–Si(s)": [2.86, 3.13], "I4–Si(s)": [2.64], "O5–Si(s)": [1.75, 1.81]}, "own_bonds_Å": {"Mo1–I3": 2.88, "Mo1–I4": 2.92, "Mo1–O5": 2.12}, "bader_charge_e": -2.09, "bader_charges_e": {"Mo1": 0.58, "I2": -0.46, "I3": -0.33, "I4": -0.35, "O5": -1.53}, "work_function_eV": {"clean": 4.58, "with_it": 4.9}, "d_band_centre_of_the_bonded_atoms_when_clean_eV": -0.28, "largest_move_of_a_slab_atom_Å": 0.3, "wavenumbers_cm-1": "18 28 40 41 53 80 97 110 126 149 197 212 369 411 511", "structure_Å": "Mo1 0.00 0.00 0.83; I2 1.96 -2.84 2.67; I3 0.94 2.19 2.45; I4 -2.24 0.24 2.70; O5 -0.52 -2.06 0.81; Si(s) 0.02 -0.23 -1.73; Mo(s) -0.76 2.18 -1.18; Mo(s) 2.44 -1.04 -1.14; Si(s) -1.68 -1.87 -0.47; Si(s) 1.65 1.33 -0.47; Si(s) -2.30 0.57 0.08; Si(s) 1.10 -2.67 0.28; Si(s) 0.97 3.71 0.04"}}, "doubts": ["Some of these results are doubtful; see the notes after them."], "notes_on_the_results": {"doubts": ["On a rigid slab the saddle has no imaginary mode, so its lowest one is left out of the rates."]}, "run_times": ["a search for a fragment's poses with the learned potential PET-MAD (89 atoms): 833 s on 16 vCPUs (Intel Xeon).", "a search for a step's saddles with the learned potential PET-MAD (89 atoms): 897 s on 16 vCPUs (AMD EPYC).", "rev-vdW-DF2 search for a saddle and its ends in our DFT code, with the learned potential PET-MAD choosing the steps, 2 runs (89 atoms): 296 to 2,519 s each on 16 vCPUs (Intel Xeon).", "rev-vdW-DF2 relaxation of a slab in our DFT code (84 atoms): 23 s on 16 vCPUs (AMD EPYC).", "rev-vdW-DF2 single point on a slab in our DFT code, with a search for lower electronic states, 3 runs (84 to 89 atoms): 16 to 186 s each on 16 vCPUs (AMD EPYC).", "r²SCAN+rVV10 single point on a slab in our DFT code, with a search for lower electronic states, 2 runs (84 to 89 atoms): 92 to 292 s each on 16 vCPUs (AMD EPYC, Intel Xeon).", "optB88-vdW single point on a slab in our DFT code, with a search for lower electronic states, 2 runs (84 to 89 atoms): 29 to 35 s each on 16 vCPUs (AMD EPYC).", "RPBE single point on a slab in our DFT code, with a search for lower electronic states, 2 runs (84 to 89 atoms): 41 to 49 s each on 16 vCPUs (AMD EPYC, Intel Xeon).", "searches for saddles and their ends with a learned potential, and not DFT (89 atoms): 10 s on one shared H100.", "rev-vdW-DF2 force constants of an adsorbate by finite differences in our DFT code (89 atoms): 321 s on 16 vCPUs (AMD EPYC)."]}